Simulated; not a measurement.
{"formula": "Mg2Ag5Sn2", "space_group": "Amm2", "property": "relaxed structure and formation energy", "method": {"name": "r²SCAN", "program": "dft", "known_error": "On alloys and other crystals with few anions or none in our tests, it missed measured formation enthalpies by 0.05 eV per atom and volumes by 1.5% on average. Its competing phases and elements may have used any of our builds. Put on one zero, their energies agreed within 0.13 meV per atom in nine of ten, but about one magnetic run in fifty ended in another state."}, "notes": ["A learned potential took the relaxation's first steps, and DFT finished it. No distortion of lower symmetry was looked for, except any that an order of spins or orbitals brings, so the crystal may be unstable against one.", "The values with spin–orbit coupling rest on a further run, with no atom moved. All the others leave it out.", "The hull is built from a list of measured and predicted phases of these elements, in the same method. Most of those were relaxed by a learned potential and then loosely by DFT, which in a few left the potential's cell as it was.", "In our tests the cohesive energies of 22 transition metals missed by 0.4 eV per atom on average, and a compound carries its elements' errors in proportion.", "The states at the Fermi level are averaged over about 0.1 eV.", "A label such as Ag1 counts that element's sites, in the structure's order.", "The formation energy is relative to hcp Mg, fcc Ag and grey Sn.", "Our list of phases has no other structure of this formula, so none was compared.", "r²SCAN puts grey tin, the reference for Sn, about 0.1 eV per atom too far below white tin, the metal (against the real difference in Mehl et al., arXiv:2010.07168). So a metal's formation energy can be about 0.1 eV too high for each Sn atom, as our fit to measured intermetallics also finds, with a wide scatter. That changes its energy above the hull only where elemental Sn is a competing phase."], "values": {"formation_energy_eV_per_atom": -0.005, "energy_above_hull_meV_per_atom": 108, "cohesive_energy_eV_per_atom": 2.7, "band_gap_eV": 0.0, "states_at_fermi_level_per_eV_per_atom": 0.32, "unenhanced_sommerfeld_coefficient_mJ_per_K2_per_mol_of_atoms": 0.75, "density_g_per_cm3": 7.61, "volume_Å3_per_atom": 20.01, "magnetic_order": "none", "formation_energy_with_spin_orbit_eV_per_atom": -0.004, "band_gap_with_spin_orbit_eV": 0.0, "states_at_fermi_level_with_spin_orbit_per_eV_per_atom": 0.32, "dimensions_of_bonding": 3, "is_polar": true, "nearest_neighbours_Å": {"Mg–Ag": 2.78, "Ag–Sn": 2.8, "Ag–Ag": 2.82}, "neighbours": {"Mg": "7 Ag at 2.78 to 3.19 Å, 4 Sn (2 at 3.07 and 2 at 3.44 Å) and 1 Mg at 3.42 Å [1 more Sn at 3.96 Å]", "Ag1": "2 Mg at 2.78 Å, 3 Sn (1 at 2.80 and 2 at 2.96 Å) and 6 Ag (4 at 2.84 and 2 at 3.25 Å)", "Ag2": "5 Ag (2 at 2.82, 2 at 2.84 and 1 at 2.97 Å), 4 Sn (1 at 2.85, 1 at 2.96 and 2 at 3.45 Å) and 3 Mg (1 at 2.86 and 2 at 3.19 Å)", "Ag3": "4 Ag (3 at 2.82 and 1 at 3.25 Å), 3 Mg (2 at 2.90 and 1 at 2.94 Å) and 4 Sn (1 at 3.00, 1 at 3.13 and 2 at 3.28 Å)", "Sn1": "11 Ag (7 at 2.80 to 3.00 and 4 at 3.45 Å) and 4 Mg at 3.44 Å", "Sn2": "8 Ag (2 at 2.85, 2 at 3.13 and 4 at 3.28 Å) and 4 Mg at 3.07 Å"}, "lowest_mixture_of_other_formulas": [{"formula": "MgAg3", "space_group": "Cmcm", "share_of_atoms": 0.667, "formation_energy_eV_per_atom": -0.13, "structure_is_by_analogy": true}, {"formula": "MgAgSn", "space_group": "F-43m", "share_of_atoms": 0.167, "formation_energy_eV_per_atom": -0.153, "structure_is_by_analogy": true}, {"formula": "Sn", "share_of_atoms": 0.167}], "energy_above_that_mixture_meV_per_atom": 108}, "structure": {"cell": {"a": 8.389, "b": 4.622, "c": 9.292}, "sites": [["Mg", "4c", 0.296, 0, 0], ["Ag", "2a", 0, 0, 0.1346], ["Ag", "4c", 0.1772, 0, 0.7114], ["Ag", "4c", 0.3319, 0, 0.315], ["Sn", "2a", 0, 0, 0.436], ["Sn", "2b", 0.5, 0, 0.6157]], "relaxed_in": "r²SCAN", "before_relaxation": {"source": "a calculated one from the Alexandria database", "space_group": "Amm2", "cell": {"a": 8.612, "b": 4.592, "c": 9.342}, "sites": [["Mg", "4c", 0.2981, 0, 0], ["Ag", "2a", 0, 0, 0.122], ["Ag", "4c", 0.1743, 0, 0.7105], ["Ag", "4c", 0.3353, 0, 0.3175], ["Sn", "2a", 0, 0, 0.4256], ["Sn", "2b", 0.5, 0, 0.6276]]}}, "notes_on_the_results": {"notes": ["No lower state came from starting with parallel spins."]}, "run_times": {"relaxation_and_ground_state": ["The learned potential PET-MAD, first guess at the structure, which DFT may not use (9 atoms): 19 s on 4 vCPUs (Intel Xeon).", "r²SCAN single point, 5 runs (9 atoms): from 14 s (180 k-points, light settings) to 38 s (540 k-points) on 4 vCPUs, summing to 2.1 min.", "r²SCAN relaxation (9 atoms, 256 k-points, 7 steps): 18 s on 16 vCPUs (AMD EPYC).", "r²SCAN single point with band energies (9 atoms, 320 k-points, bands at 242 k-points): 22 s on 16 vCPUs (AMD EPYC).", "r²SCAN single point with density of states (9 atoms, 144 k-points, 1,152-point k-mesh for the density of states): 15 s on 16 vCPUs (AMD EPYC).", "r²SCAN+SOC single point with density of states (9 atoms, 144 k-points, 1,152-point k-mesh for the density of states): 45 s on 16 vCPUs (AMD EPYC).", "Together these used 36 vCPU-minutes."]}}